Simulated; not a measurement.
{"formula": "V2OF7", "space_group": "Cm", "property": "magnetic ground state among collinear orders", "method": {"name": "r²SCAN+U+rVV10 (U = 1 eV on V)", "program": "dft", "known_error": "On oxides and halides with a U in our tests, it told rightly whether a magnet has a net moment or is an antiferromagnet in 158 of 184, missed measured ordered moments by 0.3 μB on average, and gave an order to 10 of 11 that really have none. Its competing phases and elements may have used any of our builds. Put on one zero, their energies agreed within 0.13 meV per atom in nine of ten, but about one magnetic run in fifty ended in another state."}, "notes": ["The moments are spins alone, and a site's is that within a sphere whose radius is about 0.4 of its atom's shortest bond.", "A label such as V1 counts that element's sites, in the structure's order.", "In our tests on five chlorides and bromides, the gap in r²SCAN with a U was up to 1.5 eV too narrow. We have tested no fluoride, whose gap may be several eV too narrow.", "A U can give moments to a compound with one d electron that really has none, as it does the metal SrVO₃, and VO₂, whose ions really pair."], "caution": "Some of these results are doubtful; see the notes after them.", "structure": {"cell": {"a": 9.655, "b": 5.97, "c": 6.713, "beta": 133.16}, "sites": [["V", "2a", 0, 0, 0], ["V", "2a", 0.0295, 0, 0.5396], ["O", "2a", 0.2203, 0, 0.8459], ["F", "2a", 0.1388, 0, 0.3848], ["F", "2a", 0.7896, 0, 0.9306], ["F", "2a", 0.8692, 0, 0.6156], ["F", "4b", 0.0725, 0.269, 0.0251], ["F", "4b", 0.4554, 0.2282, 0.4212]], "relaxed_in": "r²SCAN+U+rVV10 (U = 1 eV on V)", "starting_structure": "a calculated one from the Alexandria database"}, "values": {"magnetic_order": "ferromagnetic", "kind_of_order_is_decided_in_this_method": false, "net_moment_μB_per_formula_unit": 1.0, "magnetisation_T": 0.083, "site_moments_μB": {"V1": 0.73, "F2": 0.04, "F4": -0.03}, "list_of_orders": [{"order": "spins opposed in half of the V1–V1 pairs at 5.68 Å, half at 5.74 Å and all at 7.04 Å", "energy_meV_per_magnetic_atom": -0.2}, {"order": "spins opposed in half of the V1–V1 pairs at 5.68 Å, half at 5.74 Å and none at 7.04 Å", "energy_meV_per_magnetic_atom": -0.2}, {"order": "spins opposed in none of the V1–V1 pairs at 5.68 Å, all at 5.74 Å and all at 7.04 Å", "energy_meV_per_magnetic_atom": -0.2}, {"order": "spins opposed in all of the V1–V1 pairs at 5.68 Å, none at 5.74 Å and all at 7.04 Å", "energy_meV_per_magnetic_atom": -0.2}, {"order": "parallel spins", "energy_meV_per_magnetic_atom": 0}]}, "ground_state": {"method": "r²SCAN+U+rVV10", "program": "dft", "energy_above_hull_meV_per_atom": 74}, "notes_on_the_results": {"notes": ["By their coarse meshes of k-points, the list's energies can be several meV off.", "The lowest orders that were compared lie within 1 meV per magnetic atom of each other, so in this method the crystal would order only below about 10 K, if at all, unless other pairs of spins couple more strongly.", "Another structure of this formula, one from the Materials Project in space group Pc, lies 47 meV per atom below the crystal.", "The magnetic order is undecided, since the lowest states are too close to rank with confidence. One of them has opposed spins and no net moment, and the values are for another.", "No state is clearly lower than this one, of those found from 12 collinear starts. The list's distances and energies, per magnetic atom, are from rougher runs with fewer k-points, on the structure relaxed from parallel spins. With the full k-points, and relaxed only where that promised a gain, the best other state (spins opposed in half of the pairs at 5.68 Å, half at 5.74 Å and none at 7.04 Å) lies 0.2 meV per magnetic atom lower. That is so slight that parallel spins are shown by convention. The gap depends on the order: in r²SCAN+U+rVV10 and on the same k-points, another state, with opposed spins and no net moment, has a gap that is 0.11 eV wider. The list leaves out further states, from 0.0 up. The atoms that count as magnetic here are half of the V.", "The electrons with a U may settle in several states, and this is the lowest that a search found in this cell."]}}